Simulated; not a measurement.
{"formula": "Ca3Pt2Bi3", "space_group": "Cmcm", "property": "orbital make-up of the electronic states", "method": {"name": "r²SCAN+rVV10, with Löwdin's projections of the states", "program": "our DFT code", "known_error": "In our tests on 61 crystals, our DFT code and VASP agreed within 0.05 eV on a centre and 1 point on a share nine times in ten, but another choice of orbitals often changes a share by 10 to 60% of itself, and typically moves a centre by 0.1 eV, or by 0.3 for an early metal's d and 0.7 for a metal's p."}, "notes": ["Our DFT code projects the states on free atoms' orbitals, made orthogonal by Löwdin's method, and our own script averages over energy, so counts and shares are approximate.", "A shell's centre is the mean energy of the middle 80% of its filled states, over all its element's atoms, and its marks are the means around their 10% and 90% points. Its count includes its share of the bonds, so a formally empty shell has one too.", "Energies are from the Fermi level, and states are counted down to −12 eV, or −17 for Bi 6s and Bi 6p. A shell may have gaps between its marks, so its centre is a mean and needn't be a level. Weight in a distant band can pull a mark far out, and the centre too.", "Densities of states are of both spins, and are converged to about 5%, except beside narrow peaks and in dips. Those at the Fermi level are averaged over about 0.1 eV, so beside a steep edge they take in its tail.", "The rest of the states lies in shells that aren't named, such as most elements' outer s, or in no orbital, as between the atoms. Most metals' empty p shells aren't projected on, so their neighbours' counts and shares take in part of that weight.", "The empty d shell of Ca is projected on for the shares, and not for the counts.", "The d shell of Ca is wide enough to take in part of the neighbours' states, so its weight at the Fermi level can be too high.", "These states are calculated without spin–orbit coupling, which would split Bi 6p and Pt 5d."], "values": {"filled_shells": {"Pt 5d": {"electrons_per_atom": 9.3, "centre_eV": -3.15, "lower_mark_eV": -4.4, "upper_mark_eV": -1.6}, "Bi 6s": {"electrons_per_atom": 1.8, "centre_eV": -11.39, "lower_mark_eV": -12.5, "upper_mark_eV": -6.7}, "Bi 6p": {"electrons_per_atom": 4.0, "centre_eV": -3.07, "lower_mark_eV": -5.4, "upper_mark_eV": -0.7}}, "states_at_the_fermi_level_per_eV_per_atom": 0.31, "mean_states_per_eV_per_atom_in_ranges_from_the_fermi_level": {"−1.5 to 0 eV": 0.46, "−0.3 to 0 eV": 0.4, "0 to 0.3 eV": 0.24, "0 to 1.5 eV": 0.38}, "shares_at_the_fermi_level_percent": {"Bi 6p": 44, "Ca 3d": 22, "Pt 5d": 21, "Bi 6s": 3, "the rest": 9}, "states_at_the_fermi_level_per_eV_per_atom_of_its_element": {"Ca 3d": 0.18, "Pt 5d": 0.26, "Bi 6s": 0.028, "Bi 6p": 0.36}}, "structure": {"cell": {"a": 4.678, "b": 11.234, "c": 15.683}, "sites": [["Ca", "4c", 0, 0.1418, 0.25], ["Ca", "8f", 0, 0.4173, 0.1117], ["Pt", "8f", 0, 0.305, 0.6092], ["Bi", "4c", 0, 0.8467, 0.25], ["Bi", "8f", 0, 0.1316, 0.0321]], "relaxed_in": "r²SCAN+rVV10", "starting_structure": "a calculated one from the Alexandria database"}, "ground_state": {"method": "r²SCAN+rVV10", "program": "our DFT code", "energy_above_hull_meV_per_atom": 36, "magnetic_order": "none"}, "notes_on_the_results": {"notes": ["Within 1.5 eV of the Fermi level the density of states, per eV and atom and averaged over about 0.1 eV, is highest (0.75) at +1.45 eV. Within 1.5 eV of the Fermi level it is lowest (0.16) at +0.35 eV."]}, "run_times": {"this_property": ["Our DFT code, r²SCAN+rVV10 single point with density of states, 2 runs (16 atoms, 192 k-points, 1,125-point k-mesh for the density of states): 73 to 80 s each on 16 vCPUs (AMD EPYC).", "Of these, the runs added for the analysis of the shells (methods run: r²SCAN+rVV10) used 19 vCPU-minutes.", "Of these, the runs added for the analysis of the Fermi level (methods run: r²SCAN+rVV10) used 21 vCPU-minutes.", "A calculation may also rest on runs that weren't added for it."]}}